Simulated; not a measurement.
{"formula": "Sr2RhC2", "space_group": "P-3m1", "property": "Bader charges", "method": {"name": "r²SCAN, with Bader's analysis of the density", "program": "our DFT code", "known_error": "In our tests on over 100 crystals, our DFT code's and VASP's mean charges of an element differed by 0.01 e in the median, and by about 0.3 e at most, in perchlorates, where our DFT code's match a calculation with all the electrons."}, "notes": ["A Bader charge is not an oxidation state: in a salt it's usually smaller, and in an alloy it also counts how the atoms share the space.", "Our own script averages the atoms' charges, and gives any maximum of the density on a bond between two like atoms of a non-metal or metalloid to those atoms.", "Electrons between the atoms, as in an electride, count as an atom's unless the density has a maximum there."], "caution": "The crystal's structure or ground state is in some doubt; see the notes after the results.", "values": {"mean_charges_e": {"Sr": 1.35, "Rh": -0.94, "C": -0.88}, "mean_basin_volumes_Å3": {"Sr": 20.8, "Rh": 31.1, "C": 16.0}}, "structure": {"cell": {"a": 4.766, "c": 5.327}, "sites": [["Sr", "2d", "1/3", "2/3", 0.259], ["Rh", "1a", 0, 0, 0], ["C", "2c", 0, 0, 0.3778]], "relaxed_in": "r²SCAN", "starting_structure": "a calculated one, made by putting other elements into a structure from the Materials Project or the Crystallography Open Database and relaxing it with the learned potential PET-OMat"}, "ground_state": {"method": "r²SCAN", "program": "our DFT code", "energy_above_hull_meV_per_atom": 0, "magnetic_order": "ferromagnetic", "kind_of_order_is_decided_in_this_method": false}, "notes_on_the_results": {"notes": ["The remaining notes are on the crystal's structure and ground state.", "The magnetic order is undecided, since no order with opposed spins was tried. DFT often gives a metal weak moments that the real one lacks, so this one's may not be real."]}, "run_times": {"this_property": ["Our DFT code, r²SCAN single point with Bader charges (5 atoms, 1,080 k-points, spin-polarised): 43 s on 4 vCPUs (AMD EPYC)."]}}